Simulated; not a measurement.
{"formula": "TiVO4", "space_group": "C222_1", "property": "dielectric response", "method": {"name": "PBEsol+U (U = 2.4 eV on V) perturbation theory, at 0 K", "program": "dft", "known_error": "In our tests of PBEsol on magnetic insulators, nearly all with a U, the electronic permittivity was typically 17% above the measured one (17 crystals, whose mean errors ran from 5 to 40%), and the static one typically 15% off, mostly too high, and at worst by about 43% (19, many measured at room temperature)."}, "notes": ["The remaining notes are on the crystal's structure and ground state.", "r²SCAN+U can choose the wrong magnetic order, or give one to a crystal that really has none.", "A U can give moments to a compound with one d electron that really has none, as it does the metal SrVO₃, and VO₂, whose ions really pair."], "structure": {"cell": {"a": 5.295, "b": 9.607, "c": 5.304}, "sites": [["Ti", "4a", 0.2399, 0, 0], ["V", "4b", 0, 0.2549, 0.25], ["O", "4b", 0, 0.0372, 0.25], ["O", "4b", 0, 0.4493, 0.25], ["O", "8c", 0.2451, 0.2098, 0.0144]], "relaxed_in": "r²SCAN+U (U = 1.4 eV on Ti and 1 eV on V)", "starting_structure": "a calculated one from the Materials Project"}, "values": {"static_permittivity": null, "electronic_permittivity": null, "ionic_permittivity": null, "refractive_index": null, "principal_refractive_indices": null, "birefringence": null, "reflectance_below_the_gap": null, "electronic_polarisability_Å3_per_formula_unit": null, "static_permittivity_tensor": null, "electronic_permittivity_tensor": null, "born_charges_e": null, "infrared_active_frequencies_cm-1": null, "permittivity_that_each_adds": null, "other_optical_frequencies_cm-1": null, "highest_polar_longitudinal_frequency_cm-1": null}, "ground_state": {"method": "r²SCAN+U", "program": "dft", "energy_above_hull_meV_per_atom": 30, "magnetic_order": "ferromagnetic"}, "notes_on_the_results": {"notes": ["No permittivity is given. In r²SCAN+U the gap is under 0.3 eV, so the crystal was relaxed again in PBEsol+U, with a U of 2.4 eV on V. These results are for that crystal, and the structure that is given is the one from which it began. The new cell is 0.9% smaller, and its gap on the k-mesh is 0.04 eV. In PBEsol+U the crystal has no gap, so it screens a steady field completely.", "The remaining notes are on the crystal's structure and ground state.", "Another structure of this formula, one from Alexandria in space group C2/m, lies 25 meV per atom below the crystal."]}, "run_times": {"this_property": ["PBEsol+U single point, 4 runs (12 atoms, spin-polarised): from 4 s (36 k-points, light settings) to 8 s (72 k-points) on 4 vCPUs, summing to 23 s.", "PBEsol+U search for the lowest filling of the orbitals, 2 runs (12 atoms, 3×3×3 k-mesh, spin-polarised, light settings): 12 to 44 s each on 4 vCPUs (Intel Xeon).", "PBEsol+U relaxation, 2 runs (12 atoms, spin-polarised): 72 s (672 k-points, 2 steps) and 2.1 min (300 k-points, 9 steps) on 4 vCPUs (Intel Xeon).", "PBEsol+U single point with band energies, 4 runs (12 atoms, 672 k-points, spin-polarised): from 31 s (bands at 9 k-points) to 6.5 min (bands at 892 k-points) on 4 vCPUs, summing to 9.0 min.", "Together these used 55 vCPU-minutes."]}}